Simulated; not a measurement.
{"formula": "Th(NO3)2(OH)2·2H2O", "space_group": "C2/c", "property": "effective masses", "method": {"name": "r²SCAN+rVV10 without spin–orbit coupling or phonons, as the bare bands' conductivity masses, averaged over each edge's carriers at 300 K", "program": "The DFT code and BoltzTraP2 26.3.1"}, "notes": ["A carrier's mass is the harmonic mean over directions.", "The distance to the next band is the least at one k-point, among the states within 0.1 eV of the edge.", "In reality an actinide's 5f bands are much changed by spin–orbit coupling and by correlation, which are left out, so the figures for any edge that is made of them are only a rough guide.", "Coordinates of k are in the reciprocal axes of the conventional cell.", "The remaining notes are on the crystal's structure and ground state.", "The gap in r²SCAN+rVV10 is typically 20 to 30% too narrow, by our tests."], "caution": "Some of these results are doubtful; see the notes after them.", "values": {"electron_mass_mₑ": 6.4, "electron_masses_by_direction_mₑ": {"along b": 4.6, "at 2° from the normal to the ab plane": 5.5, "at 2° from a": 14}, "electron_density_of_states_mass_mₑ": 6.2, "effective_density_of_conduction_states_at_300_K_per_cm3": 3.8e+20, "conduction_bottom_at": "zone-boundary point k = (1, 0, 0)", "distance_to_the_next_conduction_band_eV": 0.07, "hole_mass_mₑ": 24, "hole_masses_by_direction_mₑ": {"at 21° from the normal to the ab plane": 18, "along [10−1]": 26, "along b": 32}, "hole_density_of_states_mass_mₑ": 22, "effective_density_of_valence_states_at_300_K_per_cm3": 2.7e+21, "valence_top_at": "zone-boundary point k = (0.5, 0.5, 0)", "distance_to_the_next_valence_band_eV": 0.0}, "structure": {"cell": {"a": 13.935, "b": 9.021, "c": 5.808, "beta": 102.33}, "sites": [["Th", "4e", 0, 0.1494, 0.25], ["N", "8f", 0.1689, 0.3697, 0.159], ["H", "8f", 0.0799, 0.3903, 0.6239], ["H", "8f", 0.1496, 0.0636, 0.9675], ["H", "8f", 0.1642, 0.274, 0.6594], ["O", "8f", 0.0784, 0.4013, 0.1364], ["O", "8f", 0.0862, 0.032, 0.9929], ["O", "8f", 0.0927, 0.2839, 0.6224], ["O", "8f", 0.1973, 0.247, 0.2516], ["O", "8f", 0.2245, 0.4569, 0.0914]], "relaxed_in": "r²SCAN+rVV10", "starting_structure": "a measured one from the Crystallography Open Database"}, "ground_state": {"method": "r²SCAN+rVV10", "program": "dft", "energy_above_hull_meV_per_atom": 0, "magnetic_order": "none"}, "notes_on_the_results": {"notes": ["HSE06 puts the valence top at Γ, so the holes' masses may differ from these."], "on_the_method": {"known_error": "We have no test on bands as narrow as its electrons' and holes', whose masses depend strongly on the functional, and whose real carriers often hop as small polarons."}}, "run_times": {"this_property": ["r²SCAN+rVV10 single point with band energies, 5 runs (38 atoms, 32 k-points): from 10 s (bands at 44 k-points) to 46 s (bands at 320 k-points) on 16 vCPUs (AMD EPYC), summing to 2.1 min.", "BoltzTraP2, band interpolation and Boltzmann transport (38 atoms, 11 bands, 332 irreducible k-points): 8 s on 4 vCPUs (AMD EPYC).", "Together these used 35 vCPU-minutes."]}}